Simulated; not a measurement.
{"formula": "ThZrGe2O8", "space_group": "I-4m2", "property": "electric field gradients and quadrupole couplings", "method": {"name": "r²SCAN", "program": "dft", "known_error": "In our tests on 74 crystals, 83 quadrupole couplings of various elements lay typically 10% from the measured ones, and within 25% four times in five, though small ones can be far off."}, "notes": ["The gradients are for atoms at rest. Vzz is the tensor's principal value of largest size. A coupling is the size of eQVzz/h, for the isotope's tabulated quadrupole moment Q (Stone, IAEA, INDC(NDS)-0833, 2021). A site's number counts its element's sites in the structure's order.", "Spin–orbit coupling is left out, which can move the gradients at and beside Th. In our tests it moved some heavy elements' by next to nothing, and Bi's in Bi₂Se₃ by over half.", "We haven't compared a gradient at Th with measurement, so the known error doesn't cover it.", "The remaining notes are on the crystal's structure and ground state.", "The gap in r²SCAN is typically 20 to 30% too narrow, by our tests.", "With spin–orbit coupling a gap in r²SCAN is usually too narrow, so it needn't be nearer the real one than the gap without."], "structure": {"cell": {"a": 7.009, "c": 6.386}, "sites": [["Th", "2a", 0, 0, 0], ["Zr", "2c", 0, 0.5, 0.25], ["Ge", "2b", 0, 0, 0.5], ["Ge", "2d", 0, 0.5, 0.75], ["O", "8i", 0.1937, 0, 0.6759], ["O", "8i", 0.3246, 0, 0.0561]], "relaxed_in": "r²SCAN", "starting_structure": "a calculated one from the Alexandria database"}, "values": {"sites": {"Th": {"Vzz_1e21_V_per_m2": 25.3, "asymmetry": 0.0, "isotope": "229Th", "quadrupole_coupling_size_MHz": 1904, "highest_NQR_line_MHz": 571}, "Zr": {"Vzz_1e21_V_per_m2": -0.48, "asymmetry": 0.0, "isotope": "91Zr", "quadrupole_coupling_size_MHz": 2.04, "highest_NQR_line_MHz": 0.613}, "Ge1": {"Vzz_1e21_V_per_m2": -2.72, "asymmetry": 0.0, "isotope": "73Ge", "quadrupole_coupling_size_MHz": 12.9, "highest_NQR_line_MHz": 2.15}, "Ge2": {"Vzz_1e21_V_per_m2": -9.77, "asymmetry": 0.0, "isotope": "73Ge", "quadrupole_coupling_size_MHz": 46.3, "highest_NQR_line_MHz": 7.72}, "O1": {"Vzz_1e21_V_per_m2": 9.87, "asymmetry": 0.06, "Vzz_axis": "towards a neighbouring Ge", "isotope": "17O", "quadrupole_coupling_size_MHz": 6.11, "highest_NQR_line_MHz": 1.83}, "O2": {"Vzz_1e21_V_per_m2": 8.52, "asymmetry": 0.28, "Vzz_axis": "at 18° to its shortest bond (to Ge)", "isotope": "17O", "quadrupole_coupling_size_MHz": 5.27, "highest_NQR_line_MHz": 1.56}}}, "ground_state": {"method": "r²SCAN", "program": "dft", "energy_above_hull_meV_per_atom": 58, "magnetic_order": "none"}, "notes_on_the_results": {"notes": ["By Löwdin's projections, O1's p orbital along the axis of Vzz holds 1.53 electrons, and the two across it 1.75 each on average; O2's p orbital along the axis of Vzz holds 1.54 electrons, and the two across it 1.73 each on average. These counts move charge from anions to cations, so they compare only between sites with like neighbours, and to about 0.03 electron. In our tests such counts followed large changes of a gradient, but not always those of about 10%."]}, "run_times": {"this_property": ["r²SCAN single point with electric field gradients (12 atoms, 256 k-points): 7 s on 4 vCPUs (AMD EPYC).", "r²SCAN single point (12 atoms, 256 k-points): 8 s on 4 vCPUs (AMD EPYC).", "Together these used 60 vCPU-seconds."]}}